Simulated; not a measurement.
{"guest": "N", "face": "tetragonal MoSi₂(110)", "about": "N on the face and between the atoms under it. That bears on whether it gathers at the face of a growing film of MoSi2, or is buried in it. The face was cut from the crystal with a = 3.22, c = 7.87 Å, with Mo and Si outermost.", "coverage": "5 N atoms in the cell, or 9.3 on each nm². One goes under the face while the others stay on their sites.", "method": "Plane-wave PAW DFT in VASP 6.6.1, with its usual datasets at 450 eV. rev-vdW-DF2 made the structures, from the proposals of the learned potential PET-MAD. RPBE, BEEF-vdW and r²SCAN+rVV10 are single points on those, with all lengths scaled to each one's own lattice. The face is an ideal one, in a small cell with no other defect, and energies are electronic unless they say otherwise. The slab is Mo18Si36, 11.4 Å thick with its lowest 18 atoms held, in a cell of 0.54 nm² by 24.9 Å. Its k-mesh is 3×3 for structures and 5×5 for energies, which are extrapolated from a Gaussian smearing of 0.2 eV, and have a dipole correction. The slab's runs have no spin, and each state was tested for a magnet from one start in rev-vdW-DF2. Against rev-vdW-DF2's, lengths are +0.5% in RPBE, +0.0% in BEEF-vdW, -0.5% in r²SCAN+rVV10. A depth is measured from the surface that a ball of radius 4 Å traces as it rolls over the film's nuclei. An atom is on the face where that is negative, shallow down to 2.15 Å, and deep from there to 4.3 Å.", "search": "PET-MAD relaxed 64 layers on the lone atom's sites, and DFT 3 of them. The layer is the lowest whose atoms all stay apart and on the face. It was then lowered by 1 move of a single atom to a better site on the face. The atom that goes under is PET-MAD's most weakly bound, among those whose removal moves no other by over 0.9 Å, if there are any. PET-MAD relaxed 413 starts of that atom, on the face and under it, and found 89 minima that leave the other atoms on their sites. DFT relaxed the lowest few of each zone. A zone's state is the lowest that ended there. Any structure in which whole planes of the film had slid was set aside, even if lower, since these values are for the unfaulted film. PET-MAD then tried 96 bands between near minima, and 48 pushes of the atom. A top is the highest saddle that DFT converged on the lowest route that was found between two states, and was followed down on both sides. A route may begin at any site on the face whose depth is less than −0.8 Å, since moves along the face are taken to be easier. A lower state or route may exist, and a hop this near the face needn't have the bulk's barrier. Last, as a test, each buried state with a film atom over 0.6 Å off its clean site was shaken at random, by about 0.08 Å an atom, and relaxed again. One such shake can miss an unstable state.", "known_errors": ["Our check against measurements, mostly quoted ones, had only lone atoms in pure metals, with no halogen and only two on a lattice site. It added the interstitials' zero-point energies. For the deepest H's energy against the enthalpy of solution in the bulk, in 14 cases (H), rev-vdW-DF2 was off by a mean 0.11 eV (24% of their mean size), and by 21% in the changes between them, which met our mark. The first figure is 42% in RPBE, 52% in BEEF-vdW and 23% in r²SCAN+rVV10. For the face's state against the deepest, beside the enthalpy of segregation, in 15 cases (C, S, Si and H), rev-vdW-DF2 was off by a mean 0.29 eV (23% of their mean size), and by 56% in the changes between them, which missed our mark. The first figure is 25% in RPBE, 25% in BEEF-vdW and 30% in r²SCAN+rVV10. Those on a lattice site were off by 0.70 eV (50%) and 0.75 eV (79%), against measurements that we had marked beforehand as weak.", "For the barriers against measured ones, most of which are of diffusion in the bulk and were set beside the inner hop's, in 15 cases (C, H, N and O), rev-vdW-DF2 was off by a mean 0.24 eV (18% of their mean size), and by 34% in the changes between them, which missed our mark. The first figure is 17% in RPBE, 19% in BEEF-vdW and 19% in r²SCAN+rVV10.", "In random samples, the differences between a case's states and tops moved by a mean 0.01 eV (1% of their mean size) and at most 0.10 eV, in 174 cases, with two more k-points each way in rev-vdW-DF2. Lone atoms' formation energies then moved by a mean 0.01 eV (1% of their mean size) and at most 0.14 eV, in 171 cases. The Bader charges' grid wasn't tested.", "Our DFT code, a second code with its own datasets, differed on the energies between states and tops by a mean 0.02 eV (1% of their mean size) and at most 0.14 eV, in 122 cases, and in r²SCAN+rVV10 by a mean 0.02 eV (1% of their mean size) and at most 0.15 eV, in 122 cases. It didn't repeat the formation energies.", "On lattice sites, a larger slab moved those differences in rev-vdW-DF2 by a mean 0.11 eV (13% of their mean size) and at most 0.53 eV, in 18 cases, and the formation energies by a mean 0.09 eV (5% of their mean size) and at most 0.59 eV, in 20 cases.", "Between the atoms, a larger slab moved those differences in rev-vdW-DF2 by a mean 0.08 eV (4% of their mean size) and at most 0.37 eV, in 9 cases, and the formation energies by a mean 0.05 eV (4% of their mean size) and at most 0.20 eV, in 9 cases.", "With three times the starts, on the same potential, 1 of 119 states and 1 of 15 tops were new or over 0.05 eV lower."], "states": {"on the face": {"mean_formation_energy_eV": {"from": "NH3 less 3/2 H2, in the gas", "rev-vdW-DF2": 0.23, "RPBE": 0.63, "BEEF-vdW": 0.35, "r²SCAN+rVV10": 0.28, "range": "0.40 eV, 107% of their mean size", "signs": "agree"}, "in_rev-vdW-DF2": {"depth_Å": -0.98, "height_over_the_clean_face's_outermost_atoms_Å": 0.66, "nearest_neighbours_Å": {"Si": [1.67, 1.72], "Mo": [2.24]}, "nearest_other_guest_Å": 2.52, "bader_charge_e": -1.87, "largest_move_of_a_film_atom_Å": 1.26, "strain_energy_of_the_film_without_its_guests_on_the_structures_mesh_eV": 2.46, "wavenumbers_cm-1": "371 455 943", "it_and_its_neighbours_Å": "N 0.00 0.00 0.66; Si 0.85 1.08 -0.29; Si -0.57 -1.60 0.41; Mo -2.00 0.69 -0.08; N 3.11 2.23 1.29; N -2.22 -1.33 0.85; N -1.56 2.28 1.20; N 0.77 -2.32 1.25"}}, "shallow": {"energy_over_that_on_the_face_eV": {"rev-vdW-DF2": -0.8, "RPBE": -0.6, "BEEF-vdW": -0.76, "r²SCAN+rVV10": -0.96, "range": "0.36 eV, 46% of their mean size", "signs": "agree"}, "in_rev-vdW-DF2": {"depth_Å": 0.66, "height_over_the_clean_face's_outermost_atoms_Å": -0.2, "nearest_neighbours_Å": {"Si": [1.81, 1.85], "Mo": [2.15, 2.17]}, "nearest_other_guest_Å": 2.48, "bader_charge_e": -1.87, "largest_move_of_a_film_atom_Å": 1.24, "strain_energy_of_the_film_without_its_guests_on_the_structures_mesh_eV": 3.09, "wavenumbers_cm-1": "446 536 713", "it_and_its_neighbours_Å": "N 0.00 0.00 -0.20; Si -0.35 1.32 0.99; Si 0.76 -0.94 1.20; Mo 0.16 -0.12 -2.34; Mo -1.68 -1.38 -0.20; N 0.02 -2.48 0.91; N -2.02 1.68 1.07; N 2.36 -1.39 0.83; N 0.72 0.54 2.11"}}, "deep": {"energy_over_that_on_the_face_eV": {"rev-vdW-DF2": 1.86, "RPBE": 2.05, "BEEF-vdW": 2.06, "r²SCAN+rVV10": 2.23, "range": "0.37 eV, 18% of their mean size", "signs": "agree"}, "in_rev-vdW-DF2": {"depth_Å": 2.8, "height_over_the_clean_face's_outermost_atoms_Å": -2.66, "nearest_neighbours_Å": {"Si": [1.79, 1.8], "Mo": [2.02]}, "nearest_other_guest_Å": 4.38, "bader_charge_e": -1.91, "largest_move_of_a_film_atom_Å": 1.48, "strain_energy_of_the_film_without_its_guests_on_the_structures_mesh_eV": 3.49, "wavenumbers_cm-1": "454 559 686", "it_and_its_neighbours_Å": "N 0.00 0.00 -2.66; Si -0.70 1.19 -1.51; Si 0.80 -1.38 -1.83; Mo 0.04 -0.14 -4.68; N -2.50 1.08 1.20; N -0.08 -2.45 1.01; N 0.44 1.24 1.52; N -1.22 3.64 1.47"}}}, "barriers": {"rates": "By transition-state theory for one atom, at kT/h over the highest in free energy of the top and the two states, with no tunnelling or count of equivalent paths. Only that atom vibrates, harmonically and as in rev-vdW-DF2, with modes under 50 cm⁻¹ raised to that. At a top it has the two modes across its own motion.", "°C": [200, 300, 400], "from the face to the shallow state": {"route": "PET-MAD's route has 2 saddles, of which DFT tried the highest 2. DFT tried the tops of 2 routes.", "inward": {"barrier_eV": {"rev-vdW-DF2": 0.98, "RPBE": 1.17, "BEEF-vdW": 1.14, "r²SCAN+rVV10": 1.25, "range": "0.27 eV, 24% of their mean size"}, "rev-vdW-DF2_zero_point_change_to_the_top_eV": -0.04, "rev-vdW-DF2_prefactor_at_300_°C_per_s": "8.0e+12", "log10_rate_constant_per_s": {"rev-vdW-DF2": [2.8, 4.6, 5.9], "RPBE": [0.8, 3.0, 4.5], "BEEF-vdW": [1.2, 3.2, 4.7], "r²SCAN+rVV10": [-0.1, 2.2, 3.8], "range": [2.9, 2.4, 2.1]}}, "outward": {"barrier_eV": {"rev-vdW-DF2": 1.78, "RPBE": 1.77, "BEEF-vdW": 1.89, "r²SCAN+rVV10": 2.21, "range": "0.44 eV, 23% of their mean size"}, "rev-vdW-DF2_zero_point_change_to_the_top_eV": -0.03, "rev-vdW-DF2_prefactor_at_300_°C_per_s": "8.9e+12", "log10_rate_constant_per_s": {"rev-vdW-DF2": [-5.7, -2.4, -0.1], "RPBE": [-5.6, -2.3, 0.0], "BEEF-vdW": [-6.9, -3.4, -1.0], "r²SCAN+rVV10": [-10.3, -6.2, -3.4], "range": [4.7, 3.9, 3.4]}}, "top_in_rev-vdW-DF2": {"depth_Å": 0.73, "height_over_the_clean_face's_outermost_atoms_Å": -0.53, "nearest_neighbours_Å": {"Si": [1.76], "Mo": [2.07, 2.1]}, "nearest_other_guest_Å": 2.54, "bader_charge_e": -1.51, "largest_move_of_a_film_atom_Å": 1.38, "strain_energy_of_the_film_without_its_guests_on_the_structures_mesh_eV": 3.53, "wavenumbers_cm-1": "428 740", "it_and_its_neighbours_Å": "N 0.00 0.00 -0.53; Si -0.73 -0.43 1.02; Mo 0.25 -1.05 -2.30; Mo 2.07 0.00 -0.18; N -0.04 -3.43 0.96; N -2.01 0.74 1.25; N 2.67 -2.91 1.16; N 0.85 -0.67 1.77"}, "minima_on_its_two_sides_in_rev-vdW-DF2": {"outer": {"is": "shallow", "depth_Å": 0.5, "eV_against_the_top_on_the_structures_mesh": -0.33}, "inner": {"is": "shallow", "depth_Å": 0.66, "eV_against_the_top_on_the_structures_mesh": -1.75}}}, "from the shallow state to the deep state": {"route": "PET-MAD's route has 3 saddles, of which DFT tried the highest 2. DFT tried the tops of 3 routes.", "inward": {"barrier_eV": {"rev-vdW-DF2": 3.57, "RPBE": 3.47, "BEEF-vdW": 3.59, "r²SCAN+rVV10": 4.01, "range": "0.54 eV, 15% of their mean size"}, "rev-vdW-DF2_zero_point_change_to_the_top_eV": -0.03, "rev-vdW-DF2_prefactor_at_300_°C_per_s": "9.3e+12", "log10_rate_constant_per_s": {"rev-vdW-DF2": [-24.8, -18.2, -13.5], "RPBE": [-23.7, -17.3, -12.8], "BEEF-vdW": [-25.0, -18.4, -13.7], "r²SCAN+rVV10": [-29.5, -22.0, -16.8], "range": [5.8, 4.7, 4.0]}}, "outward": {"barrier_eV": {"rev-vdW-DF2": 0.91, "RPBE": 0.82, "BEEF-vdW": 0.78, "r²SCAN+rVV10": 0.82, "range": "0.13 eV, 16% of their mean size"}, "rev-vdW-DF2_zero_point_change_to_the_top_eV": -0.03, "rev-vdW-DF2_prefactor_at_300_°C_per_s": "9.4e+12", "log10_rate_constant_per_s": {"rev-vdW-DF2": [3.5, 5.2, 6.4], "RPBE": [4.5, 6.0, 7.1], "BEEF-vdW": [5.0, 6.4, 7.4], "r²SCAN+rVV10": [4.5, 6.0, 7.1], "range": [1.5, 1.2, 1.0]}}, "top_in_rev-vdW-DF2": {"depth_Å": 2.1, "height_over_the_clean_face's_outermost_atoms_Å": -1.87, "nearest_neighbours_Å": {"Si": [1.72, 1.73], "Mo": [2.24]}, "nearest_other_guest_Å": 3.07, "bader_charge_e": -1.91, "largest_move_of_a_film_atom_Å": 1.35, "strain_energy_of_the_film_without_its_guests_on_the_structures_mesh_eV": 4.22, "wavenumbers_cm-1": "370 861", "it_and_its_neighbours_Å": "N 0.00 0.00 -1.87; Si 1.50 0.47 -1.17; Si -1.64 -0.18 -2.37; Mo -0.22 2.18 -2.36; N -0.58 -0.14 1.14; N 1.68 -3.39 0.93; N 2.32 0.06 1.67; N 0.49 2.49 1.49"}, "minima_on_its_two_sides_in_rev-vdW-DF2": {"outer": {"is": "shallow", "depth_Å": 1.75, "eV_against_the_top_on_the_structures_mesh": -0.37}, "inner": {"is": "deep", "depth_Å": 2.9, "eV_against_the_top_on_the_structures_mesh": -0.5}}}}, "doubts": ["Some of these results are doubtful; see the notes after them."], "notes_on_the_results": {"doubts": ["The layer has rebuilt the face, with one of the film's atoms 1.3 Å off its clean site. The film's sites are counted from that form, and other such forms may be lower.", "The state on the face isn't the lowest that was found. A structure with a further guest on another site lies 0.08 eV lower, in rev-vdW-DF2 on the structures' mesh, and such structures weren't sought for themselves.", "The shallow state has a whole plane of the film shifted sideways by 0.7 Å, so its energy may depend on the slab's size.", "The top before the shallow state has a whole plane of the film shifted sideways by 0.4 Å, so its energy may depend on the slab's size."]}, "run_times": ["rev-vdW-DF2 single points on a crystal at several volumes in VASP (3 atoms): 444 s on 16 vCPUs (AMD EPYC).", "RPBE single points on a crystal at several volumes in VASP (3 atoms): 72 s on 16 vCPUs (AMD EPYC).", "BEEF-vdW single points on a crystal at several volumes in VASP (3 atoms): 454 s on 16 vCPUs (AMD EPYC).", "r²SCAN+rVV10 single points on a crystal at several volumes in VASP (3 atoms): 568 s on 16 vCPUs (AMD EPYC).", "a search with the learned potential PET-MAD, 11 runs (54 to 59 atoms): 21 to 4,115 s each on 16 vCPUs (AMD EPYC, Intel Xeon).", "rev-vdW-DF2 relaxation of a slab in VASP, with the learned potential PET-MAD choosing the steps, 18 runs (54 to 59 atoms): 336 to 2,124 s each on 16 vCPUs (AMD EPYC, Intel Xeon).", "rev-vdW-DF2 single point on a slab in VASP, with Bader's charges by critic2, 9 runs (54 to 59 atoms): 416 to 934 s each on 16 vCPUs (AMD EPYC, Intel Xeon).", "RPBE, BEEF-vdW and r²SCAN+rVV10 single points on a slab in VASP, 6 runs (54 to 59 atoms): 1,798 to 2,991 s each on 16 vCPUs (AMD EPYC, Intel Xeon).", "rev-vdW-DF2 test for spin in VASP (54 atoms): 5,185 s on 16 vCPUs (AMD EPYC).", "rev-vdW-DF2 test for spin, force constants of a guest, and single point without it in VASP, 6 runs (59 atoms): 1,525 to 2,647 s each on 16 vCPUs (AMD EPYC, Intel Xeon).", "rev-vdW-DF2 search for a saddle in VASP, with the learned potential PET-MAD choosing the steps, 7 runs (59 atoms): 724 to 1,794 s each on 16 vCPUs (AMD EPYC, Intel Xeon).", "rev-vdW-DF2 relaxations from a saddle's two sides in VASP, with the learned potential PET-MAD choosing the steps, 2 runs (59 atoms): 2,246 to 5,002 s each on 16 vCPUs (AMD EPYC).", "rev-vdW-DF2 band between two minima in VASP, with the learned potential PET-MAD choosing the steps (59 atoms): 4,373 s on 32 vCPUs (Intel Xeon).", "rev-vdW-DF2 relaxation of a molecule, and its single points in four functionals, in VASP, 2 runs (2 to 4 atoms): 132 to 197 s each on 16 vCPUs (AMD EPYC, Intel Xeon)."]}